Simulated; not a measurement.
{"formula": "K2TiSi6O15", "space_group": "Cc", "property": "orbital make-up of the electronic states", "method": {"name": "r²SCAN, with Löwdin's projections of the states", "program": "our DFT code", "known_error": "In our tests on 61 crystals, our DFT code and VASP agreed within 0.05 eV on a centre and 1 point on a share nine times in ten, but another choice of orbitals often changes a share by 10 to 60% of itself, and typically moves a centre by 0.1 eV, or by 0.3 for an early metal's d and 0.7 for a metal's p."}, "notes": ["Our DFT code projects the states on free atoms' orbitals, made orthogonal by Löwdin's method, and our own script averages over energy, so counts and shares are approximate.", "A shell's centre is the mean energy of the middle 80% of its filled states, over all its element's atoms, and its marks are the means around their 10% and 90% points. Its count includes its share of the bonds, so a formally empty shell has one too.", "What a shell has below the lowest energy that is counted, as in the 2s bands of N, O and F, is left out, so its count can be short.", "Energies are from the valence-band top, and states are counted down to −12 eV, or −17 for K 3p. A shell may have gaps between its marks, so its centre is a mean and needn't be a level. Weight in a distant band can pull a mark far out, and the centre too.", "The shares of the highest filled and the lowest empty state are means over any states that are degenerate with them. Those within 0.3 eV can differ, since a flatter band nearby can outweigh that state.", "The rest of the states lies in shells that aren't named, such as most elements' outer s, or in no orbital, as between the atoms. Most metals' empty p shells aren't projected on, so their neighbours' counts and shares take in part of that weight.", "The remaining notes are on the crystal's structure and ground state.", "In a wide-gap oxide of Ti, V, Nb, Ta, Mo or W, the gap in r²SCAN is typically 0 to 15% below the measured edge of absorption, by our tests."], "values": {"filled_shells": {"K 3p": {"electrons_per_atom": 6.0, "centre_eV": -11.31, "lower_mark_eV": -11.4, "upper_mark_eV": -11.2}, "Ti 3d": {"electrons_per_atom": 1.9, "centre_eV": -3.13, "lower_mark_eV": -4.8, "upper_mark_eV": -1.4}, "Si 3p": {"electrons_per_atom": 0.9, "centre_eV": -4.76, "lower_mark_eV": -7.3, "upper_mark_eV": -2.0}, "O 2p": {"electrons_per_atom": 5.2, "centre_eV": -2.81, "lower_mark_eV": -6.6, "upper_mark_eV": -0.6}}, "shares_within_0.3_eV_of_the_valence_band_top_percent": {"O 2p": 96, "Si 3p": 2, "the rest": 2}, "shares_within_0.3_eV_of_the_conduction_band_bottom_percent": {"Ti 3d": 82, "O 2p": 13, "Si 3p": 2, "the rest": 4}, "shares_of_the_highest_filled_state_percent": {"O 2p": 97, "Si 3p": 1, "the rest": 2}, "shares_of_the_lowest_empty_state_percent": {"Ti 3d": 83, "O 2p": 11, "Si 3p": 2, "the rest": 4}}, "structure": {"cell": {"a": 12.581, "b": 7.247, "c": 15.161, "beta": 106.51}, "sites": [["K", "4a", 0, 0.0631, 0], ["K", "4a", 0.0366, 0.3203, 0.3127], ["Ti", "4a", 0.2907, 0.252, 0.8847], ["Si", "4a", 0.0562, 0.2223, 0.7302], ["Si", "4a", 0.2246, 0.0424, 0.2177], ["Si", "4a", 0.2242, 0.4835, 0.5458], ["Si", "4a", 0.2672, 0.0692, 0.5283], ["Si", "4a", 0.3301, 0.4099, 0.25], ["Si", "4a", 0.4927, 0.0493, 0.0413], ["O", "4a", 0.0355, 0.3304, 0.6338], ["O", "4a", 0.0955, 0.0126, 0.7123], ["O", "4a", 0.0994, 0.431, 0.0312], ["O", "4a", 0.1455, 0.3281, 0.8103], ["O", "4a", 0.2052, 0.2683, 0.5117], ["O", "4a", 0.2245, 0.0511, 0.9372], ["O", "4a", 0.2352, 0.0348, 0.1128], ["O", "4a", 0.2336, 0.2582, 0.2506], ["O", "4a", 0.2905, 0.4089, 0.9875], ["O", "4a", 0.2924, 0.4772, 0.6539], ["O", "4a", 0.3088, 0.0934, 0.785], ["O", "4a", 0.3607, 0.4545, 0.8359], ["O", "4a", 0.402, 0.1033, 0.5552], ["O", "4a", 0.4423, 0.1763, 0.9538], ["O", "4a", 0.4397, 0.2873, 0.2542]], "relaxed_in": "r²SCAN", "starting_structure": "a measured one from the Crystallography Open Database"}, "ground_state": {"method": "r²SCAN", "program": "our DFT code", "energy_above_hull_meV_per_atom": 0, "magnetic_order": "none"}, "notes_on_the_results": {"notes": ["The highest energy at which K 3p holds most of the states is −11.18 eV, and the next band begins 2.25 eV above that."]}, "run_times": {"this_property": ["Our DFT code, r²SCAN single point with density of states (48 atoms, 4×4×4 k-mesh, 9×9×9 k-mesh for the density of states): 9.2 min on 16 vCPUs (AMD EPYC)."]}}